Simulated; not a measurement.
{"series": "Scattering at the faces of Ir (fcc), with about 8 C atoms on each nm², laid at random and annealed", "what_changes": "the face", "about": "These values are gathered from the members' own records, and the series may have further members that aren't given here. A pair of members is compared in the methods that have both. The methods disagree on it if two put it in opposite orders, each by more than any stated margin, and it's otherwise too close to tell if one is within that margin. Signs are counted likewise. A percentage is null where the mean size is within the margin. Agreement between methods doesn't show that they're right.", "quantities": [{"quantity": "drift_lost", "methods_and_checks": ["Plane-wave PAW DFT in the DFT code gave the probabilities with which the face reflects each Bloch state at the Fermi level of a half-infinite crystal into each other one. Boltzmann's equation then gave what that costs a current along the face, with the crystal's own band velocities and one mean free path for all states. Nothing is fitted. Structures were relaxed in r²SCAN (with rVV10 under a sheet), in cells about 1 nm wide, but for steps and ordered layers. A learned potential first relaxed any defects and roughness, and annealed or melted any cover that was laid at random, which may have ordered. All methods share those structures. Faces and their endings were chosen by their geometry, and not by their energies. drift_lost is 0 for a face that keeps every electron's velocity along it, and 1 for a diffuse one, and it passes 1 where electrons are turned back. One minus it is the specularity that gives a thick film the same resistivity under Fuchs' boundary condition on this crystal's own Fermi surface. That isn't the one that the free-electron formula would fit, nor the share that keeps its wavevector. The added resistivity times the thickness is for one such face on a film that is much thicker than the mean free path, and doesn't depend on that path. Both are means over the current's directions in the face, unless one is named. A point defect's cross-section is the rise in drift_lost over the flat bare face's, times the area for each defect. The atoms are frozen. Left out are roughness on scales beyond the cell, any conduction by surface states or by a covering layer itself, collisions while an electron lingers at the face, and a thin film's own quantised bands. This method missed its lab check. The main method differed from 14 measured rises in resistivity of thin single-crystal films, of 6 elemental metals, by a factor of 1.8 on average (all too low), with a guessed roughness or cover and the other face diffuse. In the one magnet it was over fourfold too low. It differed from 12 measured effects of covering or roughening a face by a factor of 2.0 on average, and on differences between one metal's covers did hardly better than predicting none. Nearly all of those measurements are from one laboratory. No compound has a firm check. Earlier calculations of scattering at faces missed too. For adsorbates in eight small cells, a cutoff of 570 eV, a thicker slab and a denser self-consistent mesh each moved drift_lost by at most 1.5%, four times the summed k-points by at most 3% (but one bare face's by 7%), and a deeper and finer relaxation by at most 6%. Cells 1.5 times as wide moved it by at most 3% for four rough faces and by +13% for an oxidised one, and raised four lone adsorbates' cross-sections by 0 to 23%. A smearing of 0.2 eV can itself change a face's reflections. Quantum wave packets, in tight-binding models fitted to DFT, were run on wide unrelaxed films 4 to 10 nm thick, with a lifetime of 15 fs. Their rise over the bulk's resistivity was the following multiple of this model's for the same finite film: 1.07 to 1.4 for rough Cu(111) and Cu(100), 1.4 to 1.6 for rough Rh(111), 1.6 to 2.4 for rough Mo(100), 0.8 to 0.9 for flat Cu(111), 1.2 to 1.3 for flat Rh(111), and 1.6 to 1.9 for flat Mo(100). On flat Cu(100) they gave a rise of 2 to 4%, where this model gives under 0.5%."], "members": [{"member": "Ir(111)", "r²SCAN": 0.819, "PBEsol": 0.831, "LAK": 0.817, "PBEsol+SOC": 0.847}, {"member": "Ir(100)", "note": "Its two samples' drift_lost differs by 0.26.", "r²SCAN": 0.687, "PBEsol": 0.683, "LAK": 0.685, "PBEsol+SOC": 0.719}], "agreement": {"margin": 0.02, "all methods": {"on_each_member's_sign": {"agree": 2, "disagree": 0}, "on_each_pair's_order": {"agree": 1, "disagree": 0}}, "PBEsol against r²SCAN": {"on_each_member's_sign": {"agree": 2, "disagree": 0}, "on_each_pair's_order": {"agree": 1, "disagree": 0}, "mean_difference": 0.004, "mean_absolute_difference_as_percent_of_the_mean_size": 1.1, "mean_absolute_difference_in_changes_between_members_as_percent_of_their_mean_size": 12.1}, "LAK against r²SCAN": {"on_each_member's_sign": {"agree": 2, "disagree": 0}, "on_each_pair's_order": {"agree": 1, "disagree": 0}, "mean_difference": -0.002, "mean_absolute_difference_as_percent_of_the_mean_size": 0.3, "mean_absolute_difference_in_changes_between_members_as_percent_of_their_mean_size": 0.0}, "PBEsol+SOC against r²SCAN": {"on_each_member's_sign": {"agree": 2, "disagree": 0}, "on_each_pair's_order": {"agree": 1, "disagree": 0}, "mean_difference": 0.03, "mean_absolute_difference_as_percent_of_the_mean_size": 4.0, "mean_absolute_difference_in_changes_between_members_as_percent_of_their_mean_size": 3.0}}}, {"quantity": "one face's added resistivity times the film's thickness, in µΩ cm nm", "methods_and_checks": ["Plane-wave PAW DFT in the DFT code gave the probabilities with which the face reflects each Bloch state at the Fermi level of a half-infinite crystal into each other one. Boltzmann's equation then gave what that costs a current along the face, with the crystal's own band velocities and one mean free path for all states. Nothing is fitted. Structures were relaxed in r²SCAN (with rVV10 under a sheet), in cells about 1 nm wide, but for steps and ordered layers. A learned potential first relaxed any defects and roughness, and annealed or melted any cover that was laid at random, which may have ordered. All methods share those structures. Faces and their endings were chosen by their geometry, and not by their energies. drift_lost is 0 for a face that keeps every electron's velocity along it, and 1 for a diffuse one, and it passes 1 where electrons are turned back. One minus it is the specularity that gives a thick film the same resistivity under Fuchs' boundary condition on this crystal's own Fermi surface. That isn't the one that the free-electron formula would fit, nor the share that keeps its wavevector. The added resistivity times the thickness is for one such face on a film that is much thicker than the mean free path, and doesn't depend on that path. Both are means over the current's directions in the face, unless one is named. A point defect's cross-section is the rise in drift_lost over the flat bare face's, times the area for each defect. The atoms are frozen. Left out are roughness on scales beyond the cell, any conduction by surface states or by a covering layer itself, collisions while an electron lingers at the face, and a thin film's own quantised bands. This method missed its lab check. The main method differed from 14 measured rises in resistivity of thin single-crystal films, of 6 elemental metals, by a factor of 1.8 on average (all too low), with a guessed roughness or cover and the other face diffuse. In the one magnet it was over fourfold too low. It differed from 12 measured effects of covering or roughening a face by a factor of 2.0 on average, and on differences between one metal's covers did hardly better than predicting none. Nearly all of those measurements are from one laboratory. No compound has a firm check. Earlier calculations of scattering at faces missed too. For adsorbates in eight small cells, a cutoff of 570 eV, a thicker slab and a denser self-consistent mesh each moved drift_lost by at most 1.5%, four times the summed k-points by at most 3% (but one bare face's by 7%), and a deeper and finer relaxation by at most 6%. Cells 1.5 times as wide moved it by at most 3% for four rough faces and by +13% for an oxidised one, and raised four lone adsorbates' cross-sections by 0 to 23%. A smearing of 0.2 eV can itself change a face's reflections. Quantum wave packets, in tight-binding models fitted to DFT, were run on wide unrelaxed films 4 to 10 nm thick, with a lifetime of 15 fs. Their rise over the bulk's resistivity was the following multiple of this model's for the same finite film: 1.07 to 1.4 for rough Cu(111) and Cu(100), 1.4 to 1.6 for rough Rh(111), 1.6 to 2.4 for rough Mo(100), 0.8 to 0.9 for flat Cu(111), 1.2 to 1.3 for flat Rh(111), and 1.6 to 1.9 for flat Mo(100). On flat Cu(100) they gave a rise of 2 to 4%, where this model gives under 0.5%."], "members": [{"member": "Ir(111)", "r²SCAN": 4.8, "PBEsol": 4.88, "LAK": 4.84, "PBEsol+SOC": 5.28}, {"member": "Ir(100)", "note": "Its two samples' drift_lost differs by 0.26.", "r²SCAN": 5.09, "PBEsol": 5.01, "LAK": 5.14, "PBEsol+SOC": 5.53}], "agreement": {"margin": 0.3, "all methods": {"on_each_member's_sign": {"agree": 2, "disagree": 0}, "on_each_pair's_order": {"agree": 0, "disagree": 0, "too_close_to_tell": 1}}, "PBEsol against r²SCAN": {"on_each_member's_sign": {"agree": 2, "disagree": 0}, "on_each_pair's_order": {"agree": 0, "disagree": 0, "too_close_to_tell": 1}, "mean_difference": 0.0, "mean_absolute_difference_as_percent_of_the_mean_size": 1.6, "mean_absolute_difference_in_changes_between_members_as_percent_of_their_mean_size": null}, "LAK against r²SCAN": {"on_each_member's_sign": {"agree": 2, "disagree": 0}, "on_each_pair's_order": {"agree": 0, "disagree": 0, "too_close_to_tell": 1}, "mean_difference": 0.045, "mean_absolute_difference_as_percent_of_the_mean_size": 0.9, "mean_absolute_difference_in_changes_between_members_as_percent_of_their_mean_size": null}, "PBEsol+SOC against r²SCAN": {"on_each_member's_sign": {"agree": 2, "disagree": 0}, "on_each_pair's_order": {"agree": 0, "disagree": 0, "too_close_to_tell": 1}, "mean_difference": 0.46, "mean_absolute_difference_as_percent_of_the_mean_size": 9.3, "mean_absolute_difference_in_changes_between_members_as_percent_of_their_mean_size": null}}}]}